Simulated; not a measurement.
{"formula": "Sr2Sc2Bi2S", "space_group": "I4/mmm", "property": "plasma frequency and Fermi velocity", "method": {"name": "r²SCAN+rVV10", "program": "The DFT code and BoltzTraP2 26.3.1", "known_error": "In our tests on 28 metals, its plasma frequencies missed the measured ones by 13% in the median and were mostly too high, most of all in the magnets Fe and FeSn, at 1.7 and 2.6 times the measured."}, "notes": ["BoltzTraP2 interpolated the bands from 264 irreducible k-points. The sums over the Fermi surface are at 300 K, without spin–orbit coupling. The plasma frequency is Drude's, unscreened. All electrons are taken to have one mean free path λ, which isn't calculated. Correlations that make electrons heavier are left out.", "These are the figures of the magnetic order that is given, and can change much with that order."], "caution": "The crystal's structure or ground state is in some doubt; see the notes after the results.", "values": {"plasma_frequency_eV": 2.22, "rms_fermi_velocity_1e5_m_per_s": 2.94, "resistivity_times_mean_free_path_1e-16_ohm_m2": 32.2, "lowest_plasma_frequency_eV": 1.43, "highest_plasma_frequency_eV": 2.52, "resistivity_times_mean_free_path_along_best_axis_1e-16_ohm_m2": 25.4, "resistivity_times_mean_free_path_along_worst_axis_1e-16_ohm_m2": 68.0, "spin_polarisation_of_current_percent": 32}, "structure": {"cell": {"a": 4.893, "c": 17.079}, "sites": [["Sr", "4e", 0, 0, 0.1718], ["Sc", "4c", 0, 0.5, 0], ["Bi", "4e", 0, 0, 0.3745], ["S", "2a", 0, 0, 0]], "relaxed_in": "r²SCAN+rVV10", "starting_structure": "a calculated one from the Alexandria database"}, "ground_state": {"method": "r²SCAN+rVV10", "program": "dft", "energy_above_hull_meV_per_atom": 46, "magnetic_order": "ferromagnetic"}, "notes_on_the_results": {"notes": ["The plasma frequency is 2.52 eV in the ab plane and 1.43 along c, with a root mean square of 2.22.", "The resistivity times λ is 25.4 × 10⁻¹⁶ Ω m² in the ab plane and 68.0 along c, with a harmonic mean of 32.2.", "The mean plasma frequency is 1.80 eV for the majority spin and 1.29 eV for the minority spin, which add in squares. In these sums the two spins have 0.53 and 0.11 states per eV and atom, with root-mean-square velocities of 2.61 and 4.20 × 10⁵ m/s. With one relaxation time, the current's spin polarisation is 32%, in favour of the majority spin.", "The remaining notes are on the crystal's structure and ground state.", "DFT often gives a metal weak moments that the real one lacks, so this one's may not be real."]}, "run_times": {"this_property": ["r²SCAN+rVV10 single point with band energies, 5 runs (7 atoms, 392 k-points, spin-polarised): from 11 s (bands at 46 k-points) to 24 s (bands at 320 k-points) on 16 vCPUs (AMD EPYC), summing to 97 s.", "BoltzTraP2, band interpolation and Boltzmann transport, 3 runs (7 atoms, 11 bands): from 3 s (46 irreducible k-points) to 4 s (264 irreducible k-points) on 4 vCPUs (Intel Xeon), summing to 10 s.", "Together these used 27 vCPU-minutes."]}}